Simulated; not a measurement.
{"formula": "Tl2SeBr2Cl4", "space_group": "I4/mmm", "property": "orbital make-up of the electronic states", "method": {"name": "r²SCAN+rVV10, with Löwdin's projections of the states", "program": "our DFT code", "known_error": "In our tests on 61 crystals, our DFT code and VASP agreed within 0.05 eV on a centre and 1 point on a share nine times in ten, but another choice of orbitals often changes a share by 10 to 60% of itself, and typically moves a centre by 0.1 eV, or by 0.3 for an early metal's d and 0.7 for a metal's p."}, "notes": ["Our DFT code projects the states on free atoms' orbitals, made orthogonal by Löwdin's method, and our own script averages over energy, so counts and shares are approximate.", "A shell's centre is the mean energy of the middle 80% of its filled states, over all its element's atoms, and its marks are the means around their 10% and 90% points. Its count includes its share of the bonds, so a formally empty shell has one too.", "Energies are from the valence-band top, and states are counted down to −17 eV. A shell may have gaps between its marks, so its centre is a mean and needn't be a level. Weight in a distant band can pull a mark far out, and the centre too.", "The shares of the highest filled and the lowest empty state are means over any states that are degenerate with them. Those within 0.3 eV can differ, since a flatter band nearby can outweigh that state.", "The rest of the states lies in shells that aren't named, such as most elements' outer s, or in no orbital, as between the atoms.", "These states are calculated without spin–orbit coupling, which would split Br 4p, Se 4p and Tl 6p.", "The remaining notes are on the crystal's structure and ground state.", "Without spin–orbit coupling, the gap in r²SCAN+rVV10 of a halide of Tl or Pb is typically about 10% too narrow."], "structure": {"cell": {"a": 6.994, "c": 10.09}, "sites": [["Tl", "4d", 0, 0.5, 0.25], ["Se", "2a", 0, 0, 0], ["Br", "4e", 0, 0, 0.2547], ["Cl", "8h", 0.2435, 0.2435, 0]], "relaxed_in": "r²SCAN+rVV10", "starting_structure": "a calculated one from the Alexandria database"}, "values": {"filled_shells": {"Tl 6s": {"electrons_per_atom": 2.0, "centre_eV": -3.13, "lower_mark_eV": -4.3, "upper_mark_eV": -0.7}, "Tl 6p": {"electrons_per_atom": 0.7, "centre_eV": null, "lower_mark_eV": null, "upper_mark_eV": -1.2}, "Se 4p": {"electrons_per_atom": 3.1, "centre_eV": null, "lower_mark_eV": null, "upper_mark_eV": -4.3}, "Br 4p": {"electrons_per_atom": 5.2, "centre_eV": -1.49, "lower_mark_eV": -4.3, "upper_mark_eV": -0.4}, "Cl 3p": {"electrons_per_atom": 5.3, "centre_eV": -1.92, "lower_mark_eV": -4.7, "upper_mark_eV": -0.7}}, "shares_within_0.3_eV_of_the_valence_band_top_percent": {"Br 4p": 42, "Cl 3p": 41, "Tl 6s": 7, "Tl 6p": 1, "the rest": 9}, "shares_within_0.3_eV_of_the_conduction_band_bottom_percent": {"Se 4p": 48, "Br 4p": 26, "Cl 3p": 18, "Tl 6p": 1, "the rest": 8}, "shares_of_the_highest_filled_state_percent": {"Br 4p": 44, "Cl 3p": 41, "Tl 6s": 2, "the rest": 13}, "shares_of_the_lowest_empty_state_percent": {"Se 4p": 50, "Br 4p": 22, "Cl 3p": 18, "the rest": 9}}, "ground_state": {"method": "r²SCAN+rVV10", "program": "our DFT code", "energy_above_hull_meV_per_atom": 3, "magnetic_order": "none"}, "notes_on_the_results": {"notes": ["Part of Tl 6p lies far down, among the s bands, which pull its lower mark down to −15.2 eV, and can pull its centre too, which comes out at −4.93 eV, so neither is given as a value.", "Part of Se 4p lies far down, among the s bands, which pull its lower mark down to −13.3 eV, and can pull its centre too, which comes out at −5.75 eV, so neither is given as a value."]}, "run_times": {"this_property": ["Our DFT code, r²SCAN+rVV10 single point with density of states (9 atoms, 5×5×5 k-mesh, 11×11×11 k-mesh for the density of states): 15 s on 16 vCPUs (Intel Xeon)."]}}